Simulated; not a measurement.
{"material": "amorphous Ti₀.₆Si₀.₄O₂ on SiGe", "family": "amorphous insulators on silicon, germanium and other cubic channels", "design": {"channel": "SiGe", "host": "Ti", "guest": "Si", "share": 0.4, "nitrogen": 0}, "what": "one periodic stack of amorphous Ti₀.₆Si₀.₄O₂ and SiGe(001), with two interfaces", "formula": "Ti25Ge44O100Si61", "method": "A stack is periodic, with two abrupt interfaces on SiGe(001), and has no native oxide, interlayer, hydrogen or fixed charge. The insulator has just enough extra anions to take the electrons of the faces' cut bonds. The channel is an unstrained, ordered cell of eight atoms, and not a random alloy. The insulator was melted and quenched between the faces by the learned potential PET-MAD, with every mass set to 25 u, under restraints that keep the channel whole, its back bonds free of anions, the anions apart and the film unpolarised. Then r²SCAN relaxed it for up to about eight steps at one k-point, with the channel's inner planes held, and lined up the two sides by the potentials at their atoms. The insulator's edges are medians over 6 cells of the glass alone, which PET-MAD quenched and r²SCAN relaxed. They are from PBE0 with 1/ε∞ of exact exchange, in one snapshot of PET-MAD's zero-point and 300 K vibrations. The channel's edges are HSE06's at r²SCAN's lattice, with the valence edge raised as spin–orbit coupling raises r²SCAN's. The code is our DFT code, but for the channel's lattice and spin–orbit shift and the glass's ε∞, which are VASP's.", "check_against_measurements": {"summary": "This method failed its check, against internal photoemission from one group on 12 channels and photoemission from seven groups on silicon. Between channels, a change in the insulator's conduction edge over the channel's valence edge was 0.68 eV off (root mean square), where 0.5 was allowed and predicting no change gives 0.70. A change of insulator was 0.69 eV off for electrons, against 0.64, and 0.87 for holes, against 0.92. Without silica, both were about twice as far off as predicting no change. Against internal photoemission, the conduction edges of insulators other than silica lay 0.5 eV too low on silicon, on average, and 0.5 eV too high on germanium. Barriers for holes were 0.7 eV too high on average, and Al₂O₃'s and HfO₂'s on silicon 0.9 to 2.3 eV too high. Nine of the alloy channels weren't compared, SiGe among them. The channel's gap, which the barrier for electrons subtracts, is unchecked, as are the density, the permittivity and the bonds.", "properties": {}}, "caveats": ["The potential feels no long-range field, and it sets where the ions near the interface end up, and so the interface's dipole. Melting eight pairs again in r²SCAN moved their mean barriers by up to 0.7 eV, and the standard errors leave that out.", "A stack has a gap if r²SCAN gives it over 0.3 eV at its one k-point. The others are averaged in, and the mean is unsound if they are the majority.", "By our own rule, a cell is partly crystallised if its cations' strongest Bragg peak is over half a perfect crystal's. Glassy ones have 0.15 to 0.4 of it, and some lie between.", "The hybrid's gaps of these glasses can miss those of real films by about 2 eV either way. Silica's is 9.9 eV against a measured 8.9 (Afanas'ev and Stesmans, 2000)."], "this_stack": {"electron_barrier_ev": 1.065, "hole_barrier_ev": 4.173, "r2scan_gap_at_one_k_point_ev": 0.592}, "mean_of_all_stacks": {"electron_barrier_ev": 1.053, "hole_barrier_ev": 4.185, "percent_with_a_gap": 60.0}, "partly_crystallised": false, "strongest_bragg_peak_of_the_cations": 0.183, "mean_atom_of_the_channel_faces": {"bonds_to_insulator_anions": 2.0, "bonds_to_insulator_cations": 0.0, "bonds_along_the_face": 0.0, "share_with_under_four_bonds": 0.125}, "largest_force_left_ev_angstrom": 0.072, "quench_ps": 13.8, "structure_from_learned_potential": {"lattice_angstrom": [[11.106, 0.0, 0.0], [0.0, 11.106, 0.0], [0.0, 0.0, 32.251]], "sites_fractional": [["Si", 0.0209, 0.0499, 0.4542], ["Ge", 0.2268, 0.2303, 0.4226], ["Si", 0.0216, 0.5218, 0.427], ["Ge", 0.2185, 0.7372, 0.4115], ["Si", 0.5145, 0.03, 0.4374], ["Ge", 0.7324, 0.2324, 0.4325], ["Si", 0.5142, 0.5193, 0.4359], ["Ge", 0.7206, 0.7344, 0.436], ["Si", 0.1092, 0.3725, 0.3842], ["Ge", 0.3854, 0.1237, 0.387], ["Si", 0.0997, 0.8951, 0.3854], ["Ge", 0.386, 0.6217, 0.3864], ["Si", 0.616, 0.3775, 0.3912], ["Ge", 0.8856, 0.1111, 0.3945], ["Si", 0.6113, 0.8804, 0.3929], ["Ge", 0.8737, 0.6316, 0.39], ["Si", 0.9932, 0.2412, 0.3448], ["Ge", 0.2489, 0.9994, 0.3447], ["Si", 0.0006, 0.75, 0.3442], ["Ge", 0.2462, 0.4968, 0.3444], ["Si", 0.5044, 0.2526, 0.3449], ["Ge", 0.7473, 0.9968, 0.3484], ["Si", 0.505, 0.7539, 0.345], ["Ge", 0.7459, 0.5006, 0.347], ["Si", 0.1223, 0.125, 0.3013], ["Ge", 0.3778, 0.375, 0.3013], ["Si", 0.1223, 0.625, 0.3013], ["Ge", 0.3778, 0.875, 0.3013], ["Si", 0.6223, 0.125, 0.3013], ["Ge", 0.8778, 0.375, 0.3013], ["Si", 0.6223, 0.625, 0.3013], ["Ge", 0.8778, 0.875, 0.3013], ["Si", 0.0027, 0.0, 0.2583], ["Ge", 0.2472, 0.25, 0.2583], ["Si", 0.0027, 0.5, 0.2583], ["Ge", 0.2472, 0.75, 0.2583], ["Si", 0.5027, 0.0, 0.2583], ["Ge", 0.7472, 0.25, 0.2583], ["Si", 0.5027, 0.5, 0.2583], ["Ge", 0.7472, 0.75, 0.2583], ["Si", 0.1223, 0.375, 0.2152], ["Ge", 0.3778, 0.125, 0.2152], ["Si", 0.1223, 0.875, 0.2152], ["Ge", 0.3778, 0.625, 0.2152], ["Si", 0.6223, 0.375, 0.2152], ["Ge", 0.8778, 0.125, 0.2152], ["Si", 0.6223, 0.875, 0.2152], ["Ge", 0.8778, 0.625, 0.2152], ["Si", 0.0027, 0.25, 0.1722], ["Ge", 0.2472, 0.0, 0.1722], ["Si", 0.0027, 0.75, 0.1722], ["Ge", 0.2472, 0.5, 0.1722], ["Si", 0.5027, 0.25, 0.1722], ["Ge", 0.7472, 0.0, 0.1722], ["Si", 0.5027, 0.75, 0.1722], ["Ge", 0.7472, 0.5, 0.1722], ["Si", 0.1223, 0.125, 0.1291], ["Ge", 0.3778, 0.375, 0.1291], ["Si", 0.1223, 0.625, 0.1291], ["Ge", 0.3778, 0.875, 0.1291], ["Si", 0.6223, 0.125, 0.1291], ["Ge", 0.8778, 0.375, 0.1291], ["Si", 0.6223, 0.625, 0.1291], ["Ge", 0.8778, 0.875, 0.1291], ["Si", 0.0024, 0.9986, 0.0863], ["Ge", 0.2479, 0.245, 0.0858], ["Si", 0.0064, 0.5011, 0.0869], ["Ge", 0.2476, 0.7469, 0.0847], ["Si", 0.5063, 0.0007, 0.0878], ["Ge", 0.7513, 0.242, 0.086], ["Si", 0.5049, 0.5014, 0.0864], ["Ge", 0.749, 0.7476, 0.0843], ["Si", 0.1246, 0.3756, 0.0442], ["Ge", 0.3882, 0.1252, 0.0451], ["Si", 0.118, 0.8723, 0.0425], ["Ge", 0.3935, 0.6349, 0.0423], ["Si", 0.6174, 0.3647, 0.0457], ["Ge", 0.9049, 0.1437, 0.0417], ["Si", 0.6214, 0.8813, 0.043], ["Ge", 0.8857, 0.6218, 0.0424], ["Si", 0.9983, 0.3443, 0.987], ["Ge", 0.2701, 0.9857, 0.0059], ["Si", 0.9966, 0.7534, 0.9972], ["Ge", 0.2843, 0.4789, 0.0064], ["Si", 0.4842, 0.2641, 0.9992], ["Ge", 0.7583, 0.015, 0.0088], ["Si", 0.4823, 0.7876, 0.998], ["Ge", 0.7644, 0.4697, 0.007], ["O", 0.0282, 0.8446, 0.7068], ["Ti", 0.2428, 0.7432, 0.8079], ["Ti", 0.5631, 0.4451, 0.8523], ["Ti", 0.2623, 0.6381, 0.6305], ["O", 0.4086, 0.9279, 0.5766], ["O", 0.9061, 0.9089, 0.8907], ["O", 0.3743, 0.8773, 0.9844], ["O", 0.4345, 0.2002, 0.7095], ["Si", 0.8597, 0.3946, 0.8284], ["Si", 0.8775, 0.2241, 0.5145], ["O", 0.1352, 0.615, 0.4334], ["O", 0.0483, 0.699, 0.5083], ["O", 0.2526, 0.2001, 0.6684], ["O", 0.3655, 0.5913, 0.5851], ["O", 0.0095, 0.4767, 0.9655], ["Si", 0.6783, 0.0972, 0.5674], ["O", 0.9699, 0.489, 0.8282], ["O", 0.0409, 0.8829, 0.5556], ["O", 0.3864, 0.3664, 0.9886], ["O", 0.7011, 0.1149, 0.6177], ["O", 0.8442, 0.2141, 0.7007], ["O", 0.8697, 0.7974, 0.8147], ["O", 0.8132, 0.7804, 0.577], ["O", 0.2225, 0.4655, 0.7484], ["O", 0.4565, 0.4171, 0.7097], ["O", 0.9633, 0.4784, 0.6502], ["Ti", 0.982, 0.8893, 0.8402], ["O", 0.8657, 0.3071, 0.7848], ["O", 0.6133, 0.6581, 0.5802], ["Si", 0.1074, 0.5613, 0.9426], ["O", 0.0888, 0.547, 0.894], ["O", 0.167, 0.3585, 0.8436], ["Si", 0.603, 0.0319, 0.8416], ["O", 0.7769, 0.4873, 0.724], ["Ti", 0.7614, 0.2449, 0.6444], ["O", 0.0294, 0.0847, 0.6942], ["Si", 0.1084, 0.1198, 0.9399], ["O", 0.7243, 0.1019, 0.8267], ["O", 0.557, 0.5654, 0.8896], ["O", 0.8924, 0.8289, 0.9725], ["O", 0.3844, 0.6369, 0.7869], ["O", 0.253, 0.4535, 0.6585], ["O", 0.0566, 0.3256, 0.7066], ["O", 0.9496, 0.5374, 0.5697], ["O", 0.9523, 0.3159, 0.5444], ["O", 0.7538, 0.7063, 0.89], ["Ti", 0.6716, 0.8005, 0.5373], ["Ti", 0.6498, 0.6385, 0.9262], ["O", 0.7994, 0.1377, 0.5443], ["O", 0.5832, 0.3111, 0.8834], ["O", 0.242, 0.5261, 0.9558], ["Ti", 0.33, 0.4644, 0.8023], ["O", 0.1651, 0.7545, 0.761], ["O", 0.133, 0.1379, 0.8912], ["O", 0.9453, 0.2445, 0.635], ["O", 0.3502, 0.8665, 0.8125], ["Si", 0.5092, 0.2042, 0.9057], ["O", 0.1516, 0.0976, 0.4401], ["Si", 0.0939, 0.8374, 0.512], ["O", 0.2405, 0.8433, 0.5092], ["O", 0.5082, 0.5323, 0.6415], ["O", 0.2723, 0.0882, 0.8246], ["O", 0.3673, 0.2194, 0.8948], ["Ti", 0.7242, 0.759, 0.8375], ["Ti", 0.5957, 0.5052, 0.6874], ["O", 0.3639, 0.7586, 0.6436], ["Ti", 0.0356, 0.5422, 0.5211], ["Ti", 0.9253, 0.3917, 0.5957], ["Si", 0.4839, 0.2981, 0.5733], ["Si", 0.1036, 0.49, 0.8483], ["Si", 0.8924, 0.9405, 0.9387], ["O", 0.5616, 0.6238, 0.7262], ["O", 0.5586, 0.0787, 0.8867], ["O", 0.6221, 0.8329, 0.638], ["Si", 0.5251, 0.6109, 0.7742], ["O", 0.2541, 0.3044, 0.4698], ["O", 0.7679, 0.0071, 0.9532], ["O", 0.1868, 0.6523, 0.6871], ["O", 0.1868, 0.4879, 0.5265], ["O", 0.854, 0.3382, 0.9946], ["O", 0.1237, 0.8127, 0.8419], ["Si", 0.9871, 0.2193, 0.6836], ["O", 0.4483, 0.0005, 0.6641], ["O", 0.9744, 0.4792, 0.4721], ["O", 0.5143, 0.7781, 0.5185], ["O", 0.3281, 0.0177, 0.7491], ["O", 0.7477, 0.7839, 0.4884], ["O", 0.6216, 0.6763, 0.8039], ["Si", 0.507, 0.5573, 0.5913], ["Ti", 0.3257, 0.0644, 0.6942], ["Ti", 0.7288, 0.7218, 0.6228], ["O", 0.7176, 0.5284, 0.9592], ["O", 0.1274, 0.7034, 0.608], ["O", 0.0091, 0.0189, 0.9512], ["Ti", 0.8793, 0.5769, 0.6806], ["O", 0.532, 0.2048, 0.9561], ["O", 0.7219, 0.5799, 0.6555], ["Ti", 0.3626, 0.3176, 0.6672], ["O", 0.8914, 0.2781, 0.859], ["O", 0.0014, 0.6067, 0.7228], ["O", 0.3601, 0.3005, 0.7893], ["O", 0.8883, 0.7202, 0.6488], ["Ti", 0.8707, 0.1625, 0.8199], ["O", 0.665, 0.3353, 0.6799], ["O", 0.569, 0.1898, 0.557], ["O", 0.6198, 0.6122, 0.4484], ["O", 0.6204, 0.1239, 0.45], ["O", 0.0031, 0.9289, 0.6328], ["O", 0.0556, 0.2469, 0.9563], ["O", 0.5414, 0.433, 0.5672], ["O", 0.4511, 0.2834, 0.6219], ["Ti", 0.2444, 0.2114, 0.8584], ["O", 0.0324, 0.9175, 0.475], ["Ti", 0.3968, 0.8881, 0.5222], ["O", 0.0796, 0.6954, 0.9607], ["Ti", 0.763, 0.3289, 0.734], ["O", 0.7318, 0.4543, 0.8355], ["Si", 0.07, 0.9545, 0.6765], ["O", 0.9716, 0.1401, 0.4895], ["O", 0.2134, 0.9547, 0.6745], ["O", 0.6396, 0.8929, 0.8468], ["Ti", 0.3147, 0.4034, 0.5064], ["O", 0.5002, 0.0507, 0.8066], ["O", 0.3628, 0.2986, 0.5457], ["O", 0.5565, 0.7373, 0.9591], ["O", 0.2295, 0.0785, 0.9635], ["O", 0.1985, 0.5768, 0.8243], ["Si", 0.3624, 0.0048, 0.797], ["Ti", 0.4625, 0.8802, 0.6287], ["O", 0.9788, 0.0423, 0.8174], ["Ti", 0.4785, 0.3008, 0.7505], ["O", 0.7883, 0.2882, 0.4808], ["Si", 0.0958, 0.7214, 0.7187], ["O", 0.6378, 0.2701, 0.7617], ["O", 0.52, 0.4665, 0.7889], ["O", 0.3941, 0.4471, 0.8525], ["O", 0.4374, 0.4758, 0.4755], ["Ti", 0.989, 0.7984, 0.6006], ["O", 0.7703, 0.3615, 0.6042], ["Ti", 0.1413, 0.4747, 0.7037], ["O", 0.4427, 0.9873, 0.4783], ["O", 0.6521, 0.9591, 0.5529]]}, "structure_after_r2scan": {"lattice_angstrom": [[11.106, 0.0, 0.0], [0.0, 11.106, 0.0], [0.0, 0.0, 32.251]], "sites_fractional": [["Si", 0.0149, 0.066, 0.4517], ["Ge", 0.2246, 0.2356, 0.4205], ["Si", 0.0206, 0.5208, 0.4246], ["Ge", 0.2124, 0.7347, 0.408], ["Si", 0.5149, 0.0331, 0.4341], ["Ge", 0.7279, 0.2386, 0.4305], ["Si", 0.5122, 0.5236, 0.4335], ["Ge", 0.7179, 0.7355, 0.4331], ["Si", 0.1088, 0.3735, 0.3818], ["Ge", 0.3831, 0.1281, 0.3861], ["Si", 0.0975, 0.8928, 0.3835], ["Ge", 0.3859, 0.6265, 0.3858], ["Si", 0.6126, 0.3795, 0.39], ["Ge", 0.8815, 0.1201, 0.3942], ["Si", 0.6107, 0.8808, 0.3915], ["Ge", 0.8721, 0.6329, 0.3893], ["Si", 0.9923, 0.2413, 0.3436], ["Ge", 0.2487, 0.9986, 0.3442], ["Si", 0.9995, 0.7478, 0.3432], ["Ge", 0.2475, 0.4984, 0.3436], ["Si", 0.5039, 0.2533, 0.3437], ["Ge", 0.7488, 0.998, 0.348], ["Si", 0.5049, 0.7547, 0.3437], ["Ge", 0.7452, 0.5, 0.3462], ["Si", 0.1223, 0.125, 0.3013], ["Ge", 0.3778, 0.375, 0.3013], ["Si", 0.1223, 0.625, 0.3013], ["Ge", 0.3778, 0.875, 0.3013], ["Si", 0.6223, 0.125, 0.3013], ["Ge", 0.8778, 0.375, 0.3013], ["Si", 0.6223, 0.625, 0.3013], ["Ge", 0.8778, 0.875, 0.3013], ["Si", 0.0027, 0.0, 0.2583], ["Ge", 0.2472, 0.25, 0.2583], ["Si", 0.0027, 0.5, 0.2583], ["Ge", 0.2472, 0.75, 0.2583], ["Si", 0.5027, 0.0, 0.2583], ["Ge", 0.7472, 0.25, 0.2583], ["Si", 0.5027, 0.5, 0.2583], ["Ge", 0.7472, 0.75, 0.2583], ["Si", 0.1223, 0.375, 0.2152], ["Ge", 0.3778, 0.125, 0.2152], ["Si", 0.1223, 0.875, 0.2152], ["Ge", 0.3778, 0.625, 0.2152], ["Si", 0.6223, 0.375, 0.2152], ["Ge", 0.8778, 0.125, 0.2152], ["Si", 0.6223, 0.875, 0.2152], ["Ge", 0.8778, 0.625, 0.2152], ["Si", 0.0027, 0.25, 0.1722], ["Ge", 0.2472, 0.0, 0.1722], ["Si", 0.0027, 0.75, 0.1722], ["Ge", 0.2472, 0.5, 0.1722], ["Si", 0.5027, 0.25, 0.1722], ["Ge", 0.7472, 0.0, 0.1722], ["Si", 0.5027, 0.75, 0.1722], ["Ge", 0.7472, 0.5, 0.1722], ["Si", 0.1223, 0.125, 0.1291], ["Ge", 0.3778, 0.375, 0.1291], ["Si", 0.1223, 0.625, 0.1291], ["Ge", 0.3778, 0.875, 0.1291], ["Si", 0.6223, 0.125, 0.1291], ["Ge", 0.8778, 0.375, 0.1291], ["Si", 0.6223, 0.625, 0.1291], ["Ge", 0.8778, 0.875, 0.1291], ["Si", 0.0002, 0.9996, 0.0864], ["Ge", 0.2454, 0.2479, 0.0854], ["Si", 0.0034, 0.5034, 0.0867], ["Ge", 0.247, 0.7478, 0.0853], ["Si", 0.5026, 0.0038, 0.0879], ["Ge", 0.7504, 0.2431, 0.0854], ["Si", 0.5055, 0.5007, 0.0859], ["Ge", 0.7485, 0.7485, 0.0847], ["Si", 0.1224, 0.3809, 0.0438], ["Ge", 0.3836, 0.1267, 0.0436], ["Si", 0.1174, 0.8736, 0.0428], ["Ge", 0.3926, 0.6361, 0.0428], ["Si", 0.6187, 0.3665, 0.0434], ["Ge", 0.9104, 0.1492, 0.0408], ["Si", 0.619, 0.8823, 0.044], ["Ge", 0.8819, 0.623, 0.041], ["Si", 0.0026, 0.3491, 0.9854], ["Ge", 0.269, 0.9827, 0.0048], ["Si", 0.995, 0.7572, 0.9977], ["Ge", 0.2807, 0.4856, 0.006], ["Si", 0.478, 0.2691, 0.9985], ["Ge", 0.7603, 0.0163, 0.0118], ["Si", 0.4821, 0.7876, 0.9993], ["Ge", 0.765, 0.4707, 0.0033], ["O", 0.0246, 0.8595, 0.7012], ["Ti", 0.2267, 0.7555, 0.8047], ["Ti", 0.5456, 0.4549, 0.85], ["Ti", 0.2578, 0.6497, 0.6249], ["O", 0.4003, 0.9394, 0.571], ["O", 0.8973, 0.9163, 0.8925], ["O", 0.374, 0.8747, 0.9839], ["O", 0.429, 0.214, 0.7026], ["Si", 0.8438, 0.4065, 0.8286], ["Si", 0.8743, 0.2374, 0.5118], ["O", 0.1379, 0.6086, 0.4311], ["O", 0.0367, 0.7086, 0.5013], ["O", 0.2464, 0.214, 0.6617], ["O", 0.3611, 0.6049, 0.5795], ["O", 0.0137, 0.4785, 0.9614], ["Si", 0.6769, 0.1105, 0.5636], ["O", 0.9546, 0.5, 0.831], ["O", 0.0367, 0.8886, 0.5508], ["O", 0.3794, 0.3703, 0.9879], ["O", 0.6959, 0.1308, 0.6141], ["O", 0.8385, 0.2333, 0.6975], ["O", 0.8498, 0.8166, 0.8141], ["O", 0.8075, 0.7913, 0.5728], ["O", 0.214, 0.4843, 0.7417], ["O", 0.4451, 0.4321, 0.7037], ["O", 0.956, 0.4933, 0.6472], ["Ti", 0.9645, 0.9013, 0.8408], ["O", 0.8538, 0.3208, 0.7845], ["O", 0.6082, 0.6708, 0.576], ["Si", 0.1096, 0.5703, 0.9414], ["O", 0.0951, 0.5681, 0.892], ["O", 0.1455, 0.3642, 0.846], ["Si", 0.5795, 0.0444, 0.839], ["O", 0.7722, 0.5036, 0.7214], ["Ti", 0.7533, 0.2625, 0.6407], ["O", 0.0198, 0.098, 0.6879], ["Si", 0.1049, 0.118, 0.9406], ["O", 0.701, 0.1156, 0.8244], ["O", 0.5403, 0.5701, 0.8886], ["O", 0.8887, 0.8324, 0.9735], ["O", 0.373, 0.6536, 0.7832], ["O", 0.2465, 0.4683, 0.652], ["O", 0.0543, 0.3385, 0.7009], ["O", 0.9443, 0.5546, 0.5667], ["O", 0.9449, 0.3325, 0.5419], ["O", 0.7361, 0.7163, 0.8874], ["Ti", 0.6651, 0.8133, 0.5329], ["Ti", 0.641, 0.6393, 0.9248], ["O", 0.8015, 0.1459, 0.5416], ["O", 0.5612, 0.3193, 0.8802], ["O", 0.2441, 0.5364, 0.955], ["Ti", 0.3203, 0.4801, 0.7954], ["O", 0.1585, 0.7669, 0.7561], ["O", 0.1155, 0.1297, 0.8907], ["O", 0.9362, 0.2605, 0.6308], ["O", 0.3248, 0.8864, 0.8082], ["Si", 0.4887, 0.2139, 0.9043], ["O", 0.1495, 0.1017, 0.4374], ["Si", 0.0849, 0.846, 0.5061], ["O", 0.2316, 0.8496, 0.5028], ["O", 0.5008, 0.5455, 0.6365], ["O", 0.2523, 0.1126, 0.8194], ["O", 0.3458, 0.2304, 0.8946], ["Ti", 0.7053, 0.7735, 0.8361], ["Ti", 0.5868, 0.5198, 0.683], ["O", 0.359, 0.7716, 0.6382], ["Ti", 0.0301, 0.5528, 0.5173], ["Ti", 0.9183, 0.4091, 0.5921], ["Si", 0.4824, 0.311, 0.5681], ["Si", 0.0933, 0.501, 0.8478], ["Si", 0.8844, 0.9466, 0.9409], ["O", 0.5512, 0.6375, 0.7222], ["O", 0.5338, 0.0884, 0.884], ["O", 0.6153, 0.8478, 0.6329], ["Si", 0.5137, 0.6257, 0.7703], ["O", 0.2422, 0.3135, 0.468], ["O", 0.76, 0.0109, 0.9557], ["O", 0.1814, 0.6677, 0.6814], ["O", 0.1813, 0.5021, 0.5242], ["O", 0.8565, 0.342, 0.9895], ["O", 0.1035, 0.8196, 0.8374], ["Si", 0.9796, 0.234, 0.6791], ["O", 0.4405, 0.0139, 0.6587], ["O", 0.9733, 0.4794, 0.47], ["O", 0.5083, 0.787, 0.5141], ["O", 0.3127, 0.0371, 0.7441], ["O", 0.7434, 0.7928, 0.4852], ["O", 0.6095, 0.6886, 0.8006], ["Si", 0.502, 0.5701, 0.5863], ["Ti", 0.3181, 0.0788, 0.6884], ["Ti", 0.7217, 0.7364, 0.6187], ["O", 0.7194, 0.5289, 0.9543], ["O", 0.1222, 0.7121, 0.6027], ["O", 0.9985, 0.0276, 0.9539], ["Ti", 0.8711, 0.5924, 0.6773], ["O", 0.5195, 0.2124, 0.9538], ["O", 0.7134, 0.5958, 0.6522], ["Ti", 0.357, 0.3312, 0.6608], ["O", 0.868, 0.2882, 0.859], ["O", 0.9965, 0.6222, 0.718], ["O", 0.3459, 0.3193, 0.7796], ["O", 0.8815, 0.7323, 0.6446], ["Ti", 0.8492, 0.174, 0.8197], ["O", 0.6585, 0.3542, 0.6768], ["O", 0.5708, 0.2055, 0.5517], ["O", 0.6213, 0.6117, 0.4472], ["O", 0.6226, 0.1235, 0.4477], ["O", 0.9946, 0.9398, 0.627], ["O", 0.0695, 0.2509, 0.9567], ["O", 0.5379, 0.4467, 0.5622], ["O", 0.4512, 0.2955, 0.617], ["Ti", 0.2195, 0.2177, 0.8599], ["O", 0.0191, 0.9321, 0.472], ["Ti", 0.3882, 0.8946, 0.517], ["O", 0.077, 0.7021, 0.9604], ["Ti", 0.7581, 0.3461, 0.7319], ["O", 0.7144, 0.4654, 0.8328], ["Si", 0.0626, 0.9686, 0.6701], ["O", 0.9747, 0.1612, 0.487], ["O", 0.2058, 0.9714, 0.6669], ["O", 0.6155, 0.9051, 0.8436], ["Ti", 0.307, 0.4135, 0.503], ["O", 0.4794, 0.0661, 0.8032], ["O", 0.3595, 0.3082, 0.5418], ["O", 0.5544, 0.7347, 0.9598], ["O", 0.2278, 0.0656, 0.9597], ["O", 0.182, 0.5815, 0.8184], ["Si", 0.3408, 0.0248, 0.7927], ["Ti", 0.455, 0.8939, 0.6228], ["O", 0.9579, 0.0553, 0.8183], ["Ti", 0.4699, 0.3155, 0.7441], ["O", 0.7807, 0.2976, 0.479], ["Si", 0.0912, 0.736, 0.7133], ["O", 0.6292, 0.2864, 0.7571], ["O", 0.5068, 0.481, 0.7837], ["O", 0.3773, 0.4559, 0.8464], ["O", 0.4327, 0.4812, 0.473], ["Ti", 0.982, 0.8072, 0.5954], ["O", 0.7623, 0.3779, 0.6006], ["Ti", 0.1336, 0.4901, 0.6971], ["O", 0.4383, 0.9946, 0.4749], ["O", 0.6469, 0.9727, 0.5495]]}, "definitions": "The barrier for holes is the channel's valence edge less the insulator's, and that for electrons is the insulator's conduction edge less the channel's. By our own rule, the glass's valence edge passes over one filled level for every 20 anions, which in oxides usually puts it 0.2 to 0.7 eV under the highest, and with nitrogen can put it further. Its conduction edge passes over up to as many empty levels that are spread over fewer than ten atoms.", "run_times": ["r²SCAN and HSE06 on the channel's crystal in our DFT code (8 atoms): 40 s on 16 vCPUs (AMD EPYC).", "melt, quench and vibrations of the glass with PET-MAD, 6 runs (105 atoms): 3,016 to 3,149 s each on 4 vCPUs (AMD EPYC).", "r²SCAN relaxation of the glass in our DFT code, 6 runs (105 atoms): 225 to 812 s each on 16 vCPUs (AMD EPYC, Intel Xeon).", "levels of the glass in our DFT code, once with HSE06 and twice with dielectric-dependent PBE0, 6 runs (105 atoms): 251 to 456 s each on 16 vCPUs (AMD EPYC, Intel Xeon).", "melt and quench of the insulator on the channel with PET-MAD, 10 runs (230 atoms): 856 to 1,502 s each on 16 vCPUs (AMD EPYC).", "r²SCAN relaxation of the stack in our DFT code, 10 runs (230 atoms): 197 to 857 s each on 16 vCPUs (AMD EPYC, Intel Xeon)."]}